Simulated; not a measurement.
{"material": "amorphous SiO₂/largely crystalline HfO₂ with an oxide layer of 50% Ce and 50% Dy", "family": "dipole layers between amorphous silica and largely crystalline hafnia", "design": {"dopant": "Ce", "codopant": "Dy", "share": 50}, "added_cations_1e14_per_cm2": {"Ce": 3.63, "Dy": 3.63}, "method": "Learned potentials made this structure. NEP89 quenched the two films, and PET-MAD relaxed them, and then, with every mass set to 25 u, melted the middle of the stack at 5000 K, held it at 3200 K for 4.5 ps, cooled it to 1400 K in 9 ps and then to 100 K, and relaxed it. r²SCAN in our DFT code at 500 eV (PAW, Γ point, dipole correction) then relaxed it for up to 12 steps, towards 0.12 eV/Å. Atoms tagged 0 stayed where the potentials put them, and those tagged 2 moved as one body. The undoped stacks' and crystalline oxides' values were calculated beforehand in our DFT code, with the same PAW files. A threshold shift is the vacuum step of a blank, which is the same stack with a layer of HfO₂, less this stack's. The learned potential is poor for open 4f shells, so it melted Y in place of Dy, and only the DFT relaxation tells the two apart. There Dy is trivalent, with its 4f electrons held in the core, so their levels are left out of the gap.", "check_against_measurements": "This method missed its check: for six elements, differences between mean shifts were 0.32 V off, where 0.25 was allowed and predicting no change gives 0.44. That supports a large change's direction, and not its size. The other quantities are unchecked. No measured shift was compared for Ce. Measured with Dy alone, in other stacks: about −0.25 V from a 1 nm cap, of which an unknown share reached the interface (Van Elshocht et al., Journal of Vacuum Science and Technology B 27, 209, 2009).", "limits": "There is no silicon channel, gate metal or fixed charge, and the layer was put at the interface by hand. The potentials have no explicit long-range electrostatics. PET-MAD's energies favour large dipoles more than r²SCAN's do, so it probably exaggerates differences between layers. The slab's free faces can set its gap. The melt's height is fixed by an assumed volume for each oxide, which the added thickness mostly repeats.", "note": "This is one small glass. Its step scatters from glass to glass by 0.6 to 1.2 V, depending on the layer, so only the mean of many is a prediction. A state's shares are as our DFT code divides it among the atoms, and another division would give other shares.", "caution": "Some of these results are doubtful; see the notes after them.", "zero_of_the_shifts": "The blank only adds HfO₂ to HfO₂, which should shift nothing, yet its vacuum step lies 0.26 ± 0.05 V from that of the stack with no layer, for an unknown cause. So the zero of these shifts is unsure by about that much, and those from the blank were mostly more negative than the measured ones.", "threshold_shift_of_all_cells_V": {"mean": -0.493, "standard_error": 0.064, "cells": 121, "mean_from_the_stack_with_no_layer": -0.224}, "r2SCAN": {"vacuum_step_hafnia_less_silica_eV": 0.009, "slab_gap_eV": 1.131, "highest_filled_state_shares": {"Si": 0.0, "O": 0.95, "Hf": 0.05, "Dy": 0.0, "Ce": 0.0}, "lowest_empty_state_shares": {"Si": 0.0, "O": 0.04, "Hf": 0.0, "Dy": 0.0, "Ce": 0.96}, "threshold_shift_V": -0.405, "largest_force_left_eV_per_angstrom": 0.118, "dopants": {"Ce": {"effective_coordination_number": 5.97, "oxygen_bond_angstrom": 2.289, "share_of_its_oxygens_on_Si": 0.5, "share_of_its_oxygens_on_Hf": 0.77}, "Dy": {"effective_coordination_number": 5.74, "oxygen_bond_angstrom": 2.294, "share_of_its_oxygens_on_Si": 0.33, "share_of_its_oxygens_on_Hf": 0.71}}, "Si_O_Si_bridges": 39, "oxygens_on_one_Si": 18, "O_O_bonds": 0}, "structure_from_the_learned_potentials": {"cell_angstrom": [10.5, 10.5, 30.0], "elements": "Si O O Si Si Si Si O O Si Si O Si O O O O O O Si O O Si O O O O Si O Si O Si O O O O O O Si O O O Si O Si O Si Si O Si O Si Si O O Si O O O O O O O Si O Si O O O O O O O O O O Hf O O O O O O Hf Hf O Hf Hf Hf Hf O Hf O O Hf Hf Hf O O O O O O Hf Hf O O O O O O O Hf O O Hf O O O O O Hf O Hf O O O O O O O Hf O Hf O Hf Hf O O O Hf O Hf Hf Dy Dy O O O O Ce O Ce O O O Ce O O O Dy Ce O Dy O O", "tags": "1110011111001010100011011001101010001010101110000111001010011011011101011112112112111111121112112111212211211121221112212111221212211211211122111111111111111111111111", "positions_angstrom": [[2.275, 9.581, 17.152], [6.271, 6.1, 11.854], [10.28, 1.808, 14.76], [3.596, 3.694, 6.497], [5.059, 10.08, 8.317], [9.263, 3.293, 11.48], [8.898, 7.285, 13.551], [10.031, 1.947, 11.036], [3.281, 0.211, 16.57], [1.385, 10.043, 12.661], [6.963, 6.134, 8.084], [6.933, 4.547, 8.375], [9.499, 0.418, 11.033], [4.485, 0.013, 5.106], [8.003, 3.666, 10.541], [4.47, 0.942, 7.62], [4.649, 5.061, 10.04], [0.477, 1.61, 7.764], [4.698, 9.013, 7.169], [1.615, 8.083, 6.956], [8.611, 7.188, 11.923], [10.341, 5.896, 9.188], [4.222, 6.594, 6.45], [10.358, 4.44, 11.296], [10.453, 6.874, 13.888], [10.227, 4.294, 7.106], [6.672, 10.283, 8.483], [4.94, 8.944, 11.142], [4.001, 3.685, 18.272], [5.058, 1.201, 6.103], [10.371, 4.15, 14.75], [3.952, 9.093, 5.705], [9.831, 10.384, 9.54], [4.401, 7.62, 5.169], [2.312, 8.982, 5.746], [0.42, 6.954, 6.883], [1.368, 10.298, 14.27], [8.428, 6.353, 7.382], [4.318, 3.531, 9.618], [5.656, 6.439, 7.192], [2.237, 0.721, 11.893], [4.059, 3.789, 8.044], [2.783, 2.235, 12.098], [3.262, 2.83, 10.649], [7.166, 3.242, 9.257], [4.502, 2.638, 5.653], [7.608, 0.792, 7.584], [0.862, 3.185, 7.581], [8.03, 2.126, 8.456], [7.246, 7.2, 11.075], [6.767, 4.64, 19.137], [0.844, 4.965, 10.09], [9.959, 5.845, 7.622], [2.048, 3.235, 6.481], [10.385, 10.013, 12.055], [10.395, 0.1, 8.017], [7.136, 6.884, 9.505], [1.39, 3.783, 9.008], [3.802, 5.15, 5.848], [2.199, 8.654, 12.593], [4.486, 9.703, 9.772], [8.996, 0.065, 7.155], [6.357, 3.285, 14.355], [4.665, 5.927, 11.368], [0.916, 9.347, 7.756], [0.96, 2.908, 14.478], [5.713, 2.665, 9.76], [4.202, 7.477, 11.15], [6.688, 1.162, 6.268], [1.955, 5.771, 10.883], [2.917, 7.122, 7.364], [8.563, 3.118, 12.921], [1.162, 0.772, 20.723], [4.904, 8.422, 16.081], [1.453, 3.907, 20.328], [6.855, 0.362, 24.894], [6.371, 8.148, 17.397], [5.776, 9.979, 18.277], [8.785, 6.138, 23.254], [1.795, 1.898, 18.309], [6.257, 1.48, 19.791], [10.049, 4.098, 22.512], [3.992, 7.164, 14.183], [5.692, 4.205, 17.412], [9.641, 7.568, 19.087], [9.673, 2.505, 19.719], [0.216, 0.79, 18.841], [8.841, 4.061, 18.736], [0.389, 2.547, 21.537], [5.382, 5.938, 23.763], [4.121, 5.634, 20.308], [5.645, 2.366, 21.888], [3.978, 0.097, 20.818], [3.695, 9.529, 23.722], [5.768, 10.034, 20.3], [10.468, 6.052, 21.832], [7.721, 7.716, 22.547], [4.072, 2.669, 20.718], [10.278, 4.595, 17.411], [1.589, 3.013, 12.952], [6.767, 4.939, 24.737], [2.727, 6.162, 17.898], [0.487, 7.639, 23.017], [5.615, 9.98, 23.703], [6.045, 6.379, 20.08], [6.581, 8.343, 20.974], [7.529, 2.804, 22.804], [6.439, 6.06, 22.013], [4.413, 4.52, 15.619], [3.532, 7.984, 21.366], [2.107, 2.601, 22.638], [0.958, 7.102, 20.015], [2.859, 0.673, 22.466], [6.18, 8.009, 23.874], [7.988, 6.208, 14.39], [4.265, 2.535, 15.106], [9.386, 5.525, 19.918], [6.5, 0.394, 22.086], [4.741, 4.225, 22.74], [10.073, 7.371, 17.111], [3.628, 6.67, 24.265], [3.117, 4.298, 21.537], [2.356, 8.323, 16.11], [2.939, 7.373, 19.578], [8.664, 9.395, 23.165], [10.008, 0.93, 22.609], [7.819, 9.411, 16.732], [9.02, 2.525, 24.843], [5.328, 2.19, 16.861], [1.956, 5.764, 22.231], [4.575, 1.416, 23.29], [8.488, 3.029, 14.899], [7.881, 1.129, 14.992], [8.297, 1.054, 23.724], [7.614, 7.244, 18.771], [10.316, 9.482, 21.884], [8.421, 4.181, 23.938], [9.241, 7.723, 21.19], [2.629, 9.189, 18.677], [7.711, 3.519, 16.901], [2.578, 7.797, 23.021], [1.574, 9.728, 22.77], [3.66, 6.632, 16.17], [0.077, 5.977, 15.781], [1.862, 4.09, 18.189], [5.862, 5.479, 14.114], [4.815, 9.895, 12.445], [6.54, 8.638, 11.177], [9.229, 1.177, 17.451], [0.715, 10.081, 17.181], [9.728, 10.146, 15.433], [5.795, 6.156, 16.705], [6.441, 1.094, 12.992], [4.978, 7.654, 18.911], [8.716, 8.809, 14.081], [2.262, 2.795, 15.433], [3.753, 9.439, 14.529], [4.093, 2.261, 13.068], [5.234, 0.656, 14.712], [9.887, 9.571, 19.7], [3.892, 1.501, 18.726], [7.155, 0.948, 17.327], [1.943, 5.799, 15.315], [2.117, 6.499, 12.951], [7.965, 0.503, 11.598], [4.065, 5.188, 12.645]]}, "structure_after_r2SCAN": {"cell_angstrom": [10.5, 10.5, 30.0], "elements": "Si O O Si Si Si Si O O Si Si O Si O O O O O O Si O O Si O O O O Si O Si O Si O O O O O O Si O O O Si O Si O Si Si O Si O Si Si O O Si O O O O O O O Si O Si O O O O O O O O O O Hf O O O O O O Hf Hf O Hf Hf Hf Hf O Hf O O Hf Hf Hf O O O O O O Hf Hf O O O O O O O Hf O O Hf O O O O O Hf O Hf O O O O O O O Hf O Hf O Hf Hf O O O Hf O Hf Hf Dy Dy O O O O Ce O Ce O O O Ce O O O Dy Ce O Dy O O", "tags": "1110011111001010100011011001101010001010101110000111001010011011011101011112112112111111121112112111212211211121221112212111221212211211211122111111111111111111111111", "positions_angstrom": [[2.603, 9.994, 16.968], [6.447, 6.163, 11.819], [10.497, 2.003, 14.7], [3.596, 3.694, 6.497], [5.059, 10.08, 8.317], [9.375, 3.343, 11.427], [9.098, 7.36, 13.439], [10.143, 2.01, 10.946], [3.501, 0.658, 16.231], [1.512, 10.157, 12.62], [6.963, 6.134, 8.084], [6.933, 4.547, 8.375], [9.594, 0.487, 11.013], [4.485, 0.013, 5.106], [8.081, 3.689, 10.52], [4.47, 0.942, 7.62], [4.768, 5.149, 9.995], [0.477, 1.61, 7.764], [4.698, 9.013, 7.169], [1.615, 8.083, 6.956], [8.771, 7.304, 11.818], [10.37, 5.918, 9.178], [4.222, 6.594, 6.45], [10.444, 4.511, 11.289], [10.674, 6.982, 13.711], [10.227, 4.294, 7.106], [6.672, 10.283, 8.483], [5.076, 9.022, 11.115], [4.279, 3.97, 18.258], [5.058, 1.201, 6.103], [10.54, 4.38, 14.698], [3.952, 9.093, 5.705], [9.852, 10.382, 9.541], [4.401, 7.62, 5.169], [2.312, 8.982, 5.746], [0.42, 6.954, 6.883], [1.465, 10.349, 14.235], [8.428, 6.353, 7.382], [4.389, 3.613, 9.614], [5.656, 6.439, 7.192], [2.35, 0.881, 11.93], [4.059, 3.789, 8.044], [2.918, 2.386, 12.151], [3.362, 2.973, 10.701], [7.206, 3.257, 9.26], [4.502, 2.638, 5.653], [7.608, 0.792, 7.584], [0.862, 3.185, 7.581], [8.03, 2.126, 8.456], [7.38, 7.28, 11.016], [7.072, 4.958, 19.031], [0.911, 5.013, 10.062], [9.959, 5.845, 7.622], [2.048, 3.235, 6.481], [10.513, 10.114, 12.028], [10.395, 0.1, 8.017], [7.165, 6.93, 9.467], [1.39, 3.783, 9.008], [3.802, 5.15, 5.848], [2.372, 8.803, 12.492], [4.491, 9.705, 9.764], [8.996, 0.065, 7.155], [6.609, 3.42, 14.288], [4.848, 5.988, 11.342], [0.916, 9.347, 7.756], [1.124, 3.148, 14.46], [5.757, 2.709, 9.785], [4.35, 7.539, 11.191], [6.688, 1.162, 6.268], [2.048, 5.831, 10.809], [2.917, 7.122, 7.364], [8.712, 3.161, 12.877], [1.568, 1.154, 20.568], [5.252, 8.687, 15.876], [1.855, 4.252, 20.16], [7.247, 0.739, 24.754], [6.691, 8.393, 17.217], [6.118, 10.187, 18.167], [9.177, 6.515, 23.114], [2.118, 2.202, 18.153], [6.74, 1.776, 19.519], [10.441, 4.475, 22.372], [4.206, 7.329, 14.073], [5.938, 4.442, 17.324], [9.988, 7.932, 18.95], [10.02, 2.881, 19.601], [0.522, 1.15, 18.71], [9.132, 4.422, 18.651], [0.783, 2.919, 21.413], [5.774, 6.315, 23.623], [4.488, 6.016, 20.188], [6.011, 2.811, 21.854], [4.4, 0.454, 20.698], [4.087, 9.906, 23.582], [6.2, 10.412, 20.188], [10.847, 6.427, 21.708], [8.113, 8.093, 22.407], [4.478, 2.991, 20.637], [10.523, 4.932, 17.305], [1.745, 3.226, 12.943], [7.159, 5.316, 24.597], [3.039, 6.463, 17.818], [0.879, 8.016, 22.877], [6.007, 10.358, 23.563], [6.411, 6.718, 19.945], [6.959, 8.688, 20.796], [7.921, 3.182, 22.664], [6.834, 6.427, 21.872], [4.623, 4.605, 15.599], [3.899, 8.352, 21.196], [2.499, 2.978, 22.498], [1.324, 7.528, 19.838], [3.251, 1.05, 22.326], [6.572, 8.386, 23.734], [8.225, 6.246, 14.274], [4.309, 2.534, 15.252], [9.757, 5.886, 19.796], [6.892, 0.771, 21.946], [5.133, 4.602, 22.6], [10.378, 7.734, 16.941], [4.02, 7.047, 24.125], [3.486, 4.688, 21.359], [2.732, 8.65, 16.043], [3.309, 7.785, 19.4], [9.055, 9.772, 23.025], [10.399, 1.307, 22.469], [8.171, 9.689, 16.666], [9.411, 2.902, 24.703], [5.573, 2.393, 16.88], [2.347, 6.141, 22.091], [4.967, 1.793, 23.15], [8.734, 3.247, 14.875], [8.117, 1.329, 14.93], [8.689, 1.431, 23.584], [7.963, 7.514, 18.588], [10.707, 9.85, 21.761], [8.813, 4.558, 23.798], [9.617, 8.088, 21.046], [3.104, 9.671, 18.476], [7.951, 3.772, 16.816], [2.97, 8.174, 22.881], [1.965, 10.105, 22.63], [3.934, 6.896, 16.082], [0.301, 6.253, 15.683], [2.156, 4.39, 17.986], [6.048, 5.56, 14.085], [5.0, 10.058, 12.352], [6.667, 8.712, 11.119], [9.527, 1.512, 17.337], [1.029, 10.394, 17.079], [9.941, 10.303, 15.354], [6.054, 6.365, 16.478], [6.673, 1.422, 13.039], [5.309, 7.872, 18.664], [8.925, 8.846, 14.071], [2.364, 3.12, 15.486], [4.027, 9.585, 14.319], [4.177, 2.35, 13.188], [5.522, 0.795, 14.653], [10.22, 9.942, 19.573], [4.152, 1.8, 18.764], [7.442, 1.23, 17.314], [2.17, 6.078, 15.274], [2.321, 6.633, 12.836], [8.085, 0.591, 11.616], [4.232, 5.257, 12.612]]}, "notes_on_the_results": {"known_limit": "Where our DFT code holds a lanthanide's 4f shell in the core, it uses pslibrary's PAW files with an added f projector. That projector was set by agreement with VASP, so a repeat in VASP isn't wholly independent. "}, "run_times": ["melt and quench of 2 cells with the learned potential PET-MAD, 64 runs (166 atoms): 2,069 to 6,482 s each on 4 vCPUs (AMD EPYC, Intel Xeon).", "r²SCAN relaxation in our DFT code, 128 runs (166 atoms): 449 to 12,205 s each on 16 vCPUs (AMD EPYC, Intel Xeon).", "HSE06 single point in our DFT code, 3 runs (166 atoms): 586 to 864 s each on 16 vCPUs (AMD EPYC, Intel Xeon)."]}